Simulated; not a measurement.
{"formula": "C14H6Ag2N2NiO10", "space_group": "P-1", "property": "band gap and magnetic moments under pressure", "method": {"name": "r²SCAN+rVV10, from cells of slightly less and more volume with the shape and atoms relaxed, at 0 K", "program": "dft", "known_error": "In our tests of r²SCAN on nine mostly stiff crystals without moments, the gap's dE/d ln V was on average 1.0 eV from the measured one and its dE/dP 7 meV per GPa, though a soft crystal's error per GPa can be many times that, and those tests say nothing of a magnet's slopes."}, "notes": ["Its molecules, chains or layers are only weakly bound to one another, so the modulus, and any slope per GPa, is rough.", "The remaining notes are on the crystal's structure and ground state.", "Without a U, the gap in r²SCAN+rVV10 of a compound with moments on an open d shell can be several times too narrow.", "r²SCAN+rVV10 can choose the wrong magnetic order, or give one to a crystal that really has none."], "caution": "The crystal's structure or ground state is in some doubt; see the notes after the results.", "values": {"gap_slope_with_pressure_meV_per_GPa": -110, "gap_slope_with_log_volume_eV": 2.94, "least_direct_gap_slope_with_log_volume_eV": 2.07, "log_moment_slope_with_log_volume": 0.02, "hydrostatic_bulk_modulus_GPa": 26.7}, "structure": {"cell": {"a": 4.836, "b": 8.613, "c": 9.15, "alpha": 93.63, "beta": 95.32, "gamma": 105.09}, "sites": [["Ag", "2i", 0.4047, 0.0318, 0.6398], ["Ni", "1a", 0, 0, 0], ["C", "2i", 0.006, 0.4303, 0.7518], ["C", "2i", 0.1362, 0.3378, 0.3215], ["C", "2i", 0.1534, 0.5, 0.3455], ["C", "2i", 0.1863, 0.5268, 0.8682], ["C", "2i", 0.2025, 0.6894, 0.8893], ["C", "2i", 0.2891, 0.2405, 0.4146], ["C", "2i", 0.4047, 0.8029, 0.0091], ["O", "2i", 0.0573, 0.9087, 0.8056], ["O", "2i", 0.1886, 0.2002, 0.5322], ["O", "2i", 0.3046, 0.8945, 0.09], ["O", "2i", 0.34, 0.2064, 0.9794], ["O", "2i", 0.4972, 0.7898, 0.6357], ["N", "2i", 0.0352, 0.7514, 0.7956], ["H", "2i", 0.0039, 0.6965, 0.2648], ["H", "2i", 0.2853, 0.5702, 0.4413], ["H", "2i", 0.3134, 0.4742, 0.9437]], "relaxed_in": "r²SCAN+rVV10", "starting_structure": "a measured one from the Crystallography Open Database"}, "ground_state": {"method": "r²SCAN+rVV10", "program": "dft", "energy_above_hull_meV_per_atom": 335, "band_gap_eV": 2.1, "magnetic_order": "antiferromagnetic"}, "notes_on_the_results": {"notes": ["With 2% less and more volume (steps of 0.02 in ln V), and the shape and atoms relaxed, in the same magnetic order, the pressure changes by +0.57 and −0.50 GPa, which is a bulk modulus of 26.7 GPa. Each 1% of volume changes a by 0.22%, b by 0.25% and c by 0.43%, and the angles too.", "The r²SCAN+rVV10 gap changes by −58 meV when squeezed and by +60 meV when stretched, so dE/d ln V is 2.94 eV and dE/dP is −110.1 meV per GPa.", "The least direct gap changes by −44 meV when squeezed and by +39 meV when stretched, so its dE/d ln V is 2.07 eV and its dE/dP is −77.4 meV per GPa.", "The integral of the spin density's size, which is 0.06 μB per atom, changes by −0.04% when squeezed and by +0.04% when stretched, so d ln m/d ln V is 0.02.", "The remaining notes are on the crystal's structure and ground state.", "The crystal's relaxation moved far from the starting structure.", "Its volume ends 6% smaller than in the measured structure from which it began. The calculation leaves out thermal and zero-point expansion."]}, "run_times": {"this_property": ["r²SCAN+rVV10 relaxation in a fixed cell, 11 runs (70 atoms, 60 k-points, spin-polarised): from 2.7 min (4 steps) to 7.1 min (7 steps) on 16 vCPUs, summing to 50 min.", "r²SCAN+rVV10 single point with band energies, 3 runs (70 atoms, 60 k-points, bands at 65 k-points, spin-polarised): 1.7 to 2.0 min each on 16 vCPUs, summing to 5.6 min.", "Together these used 15 vCPU-hours."]}}